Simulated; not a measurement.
{"formula": "KCe2I6", "space_group": "P-31m", "property": "effective masses", "method": {"name": "r²SCAN+U without spin–orbit coupling or phonons, as the bare bands' conductivity masses, averaged over each edge's carriers at 300 K", "program": "The DFT code and BoltzTraP2 26.3.1"}, "notes": ["A carrier's mass is the harmonic mean over directions.", "The distance to the next band is the least at one k-point, among the states within 0.1 eV of the edge.", "The masses are averaged over magnetic domains.", "Spin–orbit coupling on its heavy atoms can change the masses markedly.", "The moments are held in their order, which a real crystal may have lost at 300 K. Another order, even of nearly the same energy, can halve or double a heavy mass.", "Values are capped at 50 mₑ. A heavier mass is only rough, and the interpolation's noise can make it far too light.", "The magnetic cell is 4 times as large as the crystal's primitive cell. That folds the bands, so the next band can be the same one, brought from another wavevector.", "These masses can depend strongly on the U, and with the same U two codes differed by a quarter in one of our tests. Real carriers in such a crystal may hop as small polarons, which are left out.", "The remaining notes are on the crystal's structure and ground state.", "In our tests on UO₂, CeO₂ and CeF₃, the gap in r²SCAN+U was about 1 to 3 eV too narrow (against the measured gaps in Chen and Kaltsoyannis, J. Phys. Chem. C 126, 11426, 2022; Lukens et al., Chemical Science, 2023; and Itoh et al., Journal of Luminescence, 2009).", "r²SCAN+U can choose the wrong magnetic order, or give one to a crystal that really has none."], "caution": "Some of these results are doubtful; see the notes after them.", "values": {"electron_mass_mₑ": 26, "electron_masses_by_direction_mₑ": {"in the ab plane": 18, "along c": "over 50"}, "electron_density_of_states_mass_mₑ": 11, "effective_density_of_conduction_states_at_300_K_per_cm3": 8.8e+20, "distance_to_the_next_conduction_band_of_its_spin_eV": 0.0, "hole_mass_mₑ": "over 50", "hole_masses_by_direction_mₑ": {"in the ab plane": "over 50", "along c": "over 50"}, "hole_density_of_states_mass_mₑ": 15, "effective_density_of_valence_states_at_300_K_per_cm3": 1.5e+21, "distance_to_the_next_valence_band_of_its_spin_eV": 0.0}, "structure": {"cell": {"a": 8.246, "c": 7.63}, "sites": [["K", "1a", 0, 0, 0], ["Ce", "2d", "1/3", "2/3", 0.5], ["I", "6k", 0.3593, 0, 0.2566]], "relaxed_in": "r²SCAN+U (U = 1 eV on Ce)", "starting_structure": "a calculated one from the Alexandria database"}, "ground_state": {"method": "r²SCAN+U", "program": "dft", "energy_above_hull_meV_per_atom": 18, "magnetic_order": "antiferromagnetic"}, "notes_on_the_results": {"notes": ["Electrons: 17.8 mₑ in the ab plane and over 590 along c, with a harmonic mean of 26.2. Their density-of-states mass, with all bands and valleys, is 10.7 mₑ. At the edge's own wavevector, the next band of its spin lies 0.08 eV higher. Among the states within 0.1 eV of the edge, that vertical distance falls to zero.", "Holes: 220 mₑ in the ab plane and 490 along c, with a harmonic mean of 270. Their density-of-states mass, with all bands and valleys, is 15.4 mₑ. At the edge's own wavevector, the next band of its spin lies 0.01 eV lower. Among the states within 0.1 eV of the edge, that vertical distance falls to zero.", "HSE06 puts a band edge in another valley, so the masses may differ from these.", "The gap of these bands, 0.15 eV, is well under HSE06's, 0.79, so their edges may be other states than the real ones, or have other shapes.", "The conduction band may be cerium's 4f, which r²SCAN misplaces.", "The remaining notes are on the crystal's structure and ground state.", "An order of the f orbitals strains the crystal by up to 0.5% and shifts atoms by up to 0.06 Å, which is averaged out in the structure that is given.", "The ground state's band edges weren't searched for again with spin–orbit coupling, so its gap with that may be too wide."], "on_the_method": {"known_error": "We have no test on magnets or on bands as narrow as its electrons' and holes', whose masses depend strongly on the functional and the U, and whose real carriers often hop as small polarons."}}, "run_times": {"this_property": ["r²SCAN+U single point with band energies, 4 runs (36 atoms, 96 k-points, spin-polarised): from 32 min (bands at 19 k-points) to 76 min (bands at 320 k-points) on 32 vCPUs (Intel Xeon), summing to 3.4 h.", "BoltzTraP2, band interpolation and Boltzmann transport (36 atoms, 16 bands, 120 irreducible k-points): 2 s on 4 vCPUs (AMD EPYC).", "Together these used 109 vCPU-hours."]}}